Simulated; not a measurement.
{"formula": "CuGeF6", "space_group": "P-1", "property": "effective masses", "method": {"name": "r²SCAN without spin–orbit coupling or phonons, as the bare bands' conductivity masses, averaged over each edge's carriers at 300 K", "program": "The DFT code and BoltzTraP2 26.3.1", "known_error": "We have no test on magnets or on bands as narrow as its electrons' and holes', whose masses depend strongly on the functional, and whose real carriers often hop as small polarons."}, "notes": ["A carrier's mass is the harmonic mean over directions.", "The distance to the next band is the least at one k-point, among the states within 0.1 eV of the edge.", "The moments are held in their order, which a real crystal may have lost at 300 K. Another order, even of nearly the same energy, can halve or double a heavy mass.", "Values are capped at 50 mₑ. A heavier mass is only rough, and the interpolation's noise can make it far too light.", "The remaining notes are on the crystal's structure and ground state.", "r²SCAN can choose the wrong magnetic order, or give one to a crystal that really has none."], "caution": "Some of these results are doubtful; see the notes after them.", "values": {"electron_mass_mₑ": 26, "electron_masses_by_direction_mₑ": {"along a": 9.0, "at 15° from the normal to the ab plane": "over 50", "at 16° from the normal to the ac plane": "over 50"}, "electron_density_of_states_mass_mₑ": 22, "effective_density_of_conduction_states_at_300_K_per_cm3": 2.6e+21, "distance_to_the_next_conduction_band_of_its_spin_eV": 2.9, "hole_mass_mₑ": 20, "hole_masses_by_direction_mₑ": {"at 22° from the normal to the ab plane": 8.2, "at 4° from a": 36, "at 19° from [011]": "over 50"}, "hole_density_of_states_mass_mₑ": 15, "effective_density_of_valence_states_at_300_K_per_cm3": 1.5e+21, "distance_to_the_next_valence_band_of_its_spin_eV": 0.81}, "structure": {"cell": {"a": 4.829, "b": 4.955, "c": 5.164, "alpha": 63.11, "beta": 89.73, "gamma": 61.68}, "sites": [["Cu", "1a", 0, 0, 0], ["Ge", "1f", 0.5, 0, 0.5], ["F", "2i", 0.1356, 0.1262, 0.256], ["F", "2i", 0.2555, 0.1334, 0.7389], ["F", "2i", 0.4169, 0.4373, 0.2783]], "relaxed_in": "r²SCAN", "starting_structure": "a calculated one, made by putting other elements into a structure from the Materials Project or the Crystallography Open Database and relaxing it with the learned potential PET-OMat"}, "ground_state": {"method": "r²SCAN", "program": "dft", "energy_above_hull_meV_per_atom": 0, "magnetic_order": "antiferromagnetic"}, "notes_on_the_results": {"notes": ["Electrons: 9.03 mₑ along a, 180 at 15° from the normal to the ab plane and 720 at 16° from the normal to the ac plane, with a harmonic mean of 25.5. Their density-of-states mass, with all bands and valleys, is 21.8 mₑ. At the edge's own wavevector, the next band of its spin lies 4.89 eV higher. Among the states within 0.1 eV of the edge, that vertical distance falls to about 2.90 eV.", "Holes: 8.23 mₑ at 22° from the normal to the ab plane, 36.0 at 4° from a and 1200 at 19° from [011], with a harmonic mean of 20.0. Their density-of-states mass, with all bands and valleys, is 15.4 mₑ. At the edge's own wavevector, the next band of its spin lies 0.83 eV lower. Among the states within 0.1 eV of the edge, that vertical distance falls to about 0.81 eV.", "The gap of these bands, 1.24 eV, is well under HSE06's, 4.76, but HSE06 can overstate the gaps of such compounds, so either may be the nearer.", "The magnetic cell is twice as large as the crystal's primitive cell. That folds the bands, so the next band can be the same one, brought from another wavevector.", "The remaining notes are on the crystal's structure and ground state.", "Without a U, the gap in r²SCAN of a compound with moments on an open d shell can be several times too narrow."]}, "run_times": {"this_property": ["r²SCAN single point with band energies, 5 runs (16 atoms, 224 k-points, spin-polarised): from 16 s (bands at 1 k-point) to 45 s (bands at 320 k-points) on 16 vCPUs (AMD EPYC), summing to 2.2 min.", "BoltzTraP2, band interpolation and Boltzmann transport (16 atoms, 4 bands, 216 irreducible k-points): 5 s on 4 vCPUs (AMD EPYC).", "Together these used 36 vCPU-minutes."]}}